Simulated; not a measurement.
{"formula": "BaIr2Si9", "space_group": "C2/c", "property": "surface energy and band edges", "of": {"face": "(0 1 0)", "termination": "half a plane of Si, with Ba at 1.34 Å beneath it as cut"}, "method": {"name": "r²SCAN on a slab, with HSE06 for the band edges that are marked so", "program": "dft", "known_error": "In our tests on ten faces, ionisation energies were on average 0.4 eV off in HSE06 and 0.8 in r²SCAN, and up to 1.1 and 1.7 too low (MgO), and seven faces' affinities 0.3 and 0.4 eV off on average, and up to 0.9 and 1.2; the surface energy is untested."}, "notes": ["The band edges given are the crystal's own.", "Broken Si–Si bonds may be left dangling, and a face that rebonds can have a far lower energy and other band edges.", "The surface stress is rough: in our test on one face of a metal, it went from 0.8 to 1.9 N/m with the mesh and the thickness.", "The cut leaves half of one plane on each side, and a face that ends in a whole plane can have very different values.", "The cut breaks 30.8 Ba–Si (3.41 to 3.71 Å) and 10.3 Si–Si (2.39 Å) bonds per nm², for the two new faces together.", "The slab is bare and stoichiometric. A learned potential (PET-OMat) chose its cut and starting positions, from which r²SCAN relaxed it, with its middle held. A reconstruction may have been missed.", "The values leave out spin–orbit coupling.", "The remaining notes are on the crystal's structure and ground state.", "In an intermetallic compound, boride, carbide or silicide of a transition metal, the gap in r²SCAN can be too wide as well as too narrow."], "caution": "Some of these results are doubtful; see the notes after them.", "values": {"surface_energy_J_per_m2": 1.26, "ionisation_energy_eV": 4.68, "electron_affinity_eV": 4.26, "ionisation_energy_hse06_eV": 4.79, "electron_affinity_hse06_eV": 4.13, "work_function_eV": 4.74, "gap_at_face_eV": 0.0, "tensile_surface_stress_averaged_over_directions_N_per_m": 1.6, "outer_atoms_move_out_from_slab_middle_A": {"Si": 0.04}}, "structure": {"cell": {"a": 6.244, "b": 21.378, "c": 6.245, "beta": 90.34}, "sites": [["Ba", "4e", 0, 0.1867, 0.25], ["Ir", "4e", 0, 0.5691, 0.25], ["Ir", "4e", 0, 0.932, 0.25], ["Si", "4e", 0, 0.7504, 0.25], ["Si", "8f", 0.0012, 0.3397, 0.9768], ["Si", "8f", 0.1278, 0.045, 0.1135], ["Si", "8f", 0.1288, 0.4556, 0.3873], ["Si", "8f", 0.2272, 0.1593, 0.7505]], "relaxed_in": "r²SCAN", "starting_structure": "a guess, made by putting other elements into another crystal's structure, and relaxing or resizing it with learned potentials", "slab": {"atoms": 48, "thickness_A": 21.4, "surface_cell": {"a": 6.25, "b": 6.24, "gamma": 89.7}}}, "ground_state": {"method": "r²SCAN", "program": "dft", "energy_above_hull_meV_per_atom": 0, "magnetic_order": "none"}, "notes_on_the_results": {"notes": ["The face has states of its own at the Fermi level. Moments or a larger reconstruction could open a gap and lower the energy.", "The band edges in HSE06 rest on its gap for the crystal, of 0.66 eV. In our tests on eight semiconductors of Ru or Ir, HSE06's gaps were 0.3 eV wider than measured on average, and r²SCAN's were the nearer in six.", "HSE06 was run on a mesh that is coarse for a slab with no gap, so its band edges are less sure.", "Another cut of this face gives 1.22 J/m²."]}, "run_times": {"this_property": ["The learned potential PET-OMat, first guess at the structure, which DFT may not use (24 atoms): 10 s on 4 vCPUs (AMD EPYC).", "The learned potential PET-OMat, screening and relaxations of candidate slabs, 3 runs (at most 128 atoms): from 1.8 min (1 face) to 11 min (15 faces) on 16 vCPUs (AMD EPYC), summing to 15 min.", "r²SCAN relaxation in a fixed cell, 13 runs (cell with vacuum): from 15 s (24 atoms, 16 k-points, 6 steps) to 4.2 min (120 atoms, 20 k-points, 7 steps) on 16 vCPUs, summing to 16 min.", "r²SCAN single point, 18 runs: from 11 s (24 atoms, 90 k-points) to 3.1 min (96 atoms, 49 k-points, cell with vacuum) on 16 vCPUs, summing to 17 min.", "r²SCAN single point (24 atoms, 16 k-points, cell with vacuum): 26 s on 4 vCPUs (Intel Xeon).", "r²SCAN single point with band energies, 4 runs: from 10 s (24 atoms, 60 k-points, bands at 1 k-point) to 4.6 min (120 atoms, 35 k-points, bands at 17 k-points, cell with vacuum) on 16 vCPUs, summing to 9.1 min.", "r²SCAN single point with band energies (24 atoms, 36 k-points, bands at 1 k-point): 12 s on 4 vCPUs (AMD EPYC).", "HSE06 single point with band energies (24 atoms, 36 k-points, bands at 6 k-points): 35 s on 32 vCPUs (AMD EPYC).", "HSE06 single point, 5 runs (cell with vacuum): from 69 s (24 atoms, 16 k-points) to 3.5 min (72 atoms, 6 k-points) on 16 vCPUs, summing to 10 min.", "Together these used 18 vCPU-hours.", "These runs were for 5 cuts of its faces together."]}}